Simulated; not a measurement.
{"material": "amorphous In₄₈Ga₂₈Zn₂₄ oxide", "nominal_atomic_percent": {"Ga": 11.76, "In": 20.17, "O": 57.98, "Zn": 10.08}, "how_its_cells_were_made": "The learned potential PET-MAD-S 1.6 cooled 6 melts of about 100 atoms (starting temperature 3100 to 3500 K) at 69 to 230 K/ps, with its pressure corrected to DFT's, to 45% of their starting temperature, and then to 300 K in a few ps. VASP, in r²SCAN+rVV10 without spin, then relaxed each glass's atoms and volume at 0 K. Springs kept the hot anions from pairing. So fast a quench leaves more disorder than a real glass has, and the composition may really crystallise or unmix.", "cell": "Number 2 of 6. One cell's values scatter about the glass's.", "atoms_in_the_cell": {"Ga": 12, "In": 20, "O": 58, "Zn": 10}, "structure": {"method": "A learned potential's quench, last relaxed in r²SCAN+rVV10 by our DFT code.", "cubic_cell_side_angstrom": 10.733, "positions_angstrom": {"Ga": [[2.44, 1.23, 10.24], [10.21, 10.08, 5.47], [0.79, 5.45, 10.4], [2.53, 0.04, 6.48], [6.22, 5.73, 7.58], [6.62, 2.93, 5.99], [1.13, 5.53, 7.05], [9.66, 6.99, 3.5], [6.63, 8.67, 9.06], [1.15, 8.45, 8.11], [5.59, 3.89, 10.53], [4.45, 9.71, 0.18]], "In": [[4.66, 9.91, 3.52], [1.82, 8.03, 4.03], [6.92, 1.05, 0.52], [8.82, 4.68, 5.32], [3.77, 6.54, 9.56], [9.45, 9.73, 2.59], [1.55, 0.83, 2.96], [0.71, 4.46, 3.1], [4.04, 5.01, 4.67], [4.5, 6.51, 1.93], [7.34, 4.18, 2.33], [6.58, 7.21, 4.32], [0.52, 2.32, 5.75], [9.98, 2.13, 0.55], [10.34, 0.11, 8.74], [3.42, 3.54, 7.69], [6.89, 10.48, 5.99], [1.45, 8.77, 0.72], [4.3, 8.11, 6.63], [8.91, 7.62, 7.19]], "O": [[2.37, 9.42, 2.54], [6.34, 2.38, 9.68], [0.22, 7.07, 7.21], [7.64, 10.5, 2.01], [4.94, 4.81, 8.68], [4.49, 7.88, 0.29], [0.36, 2.53, 3.7], [10.4, 8.05, 1.65], [1.62, 10.24, 7.94], [5.37, 6.29, 5.97], [3.67, 2.14, 9.23], [2.7, 5.0, 6.33], [2.84, 4.1, 3.18], [0.72, 1.66, 9.79], [0.02, 0.36, 1.65], [7.65, 8.39, 10.53], [6.95, 5.03, 0.4], [5.54, 8.21, 2.67], [2.7, 7.44, 7.98], [2.44, 2.02, 6.52], [0.17, 8.94, 9.69], [6.9, 1.52, 7.15], [5.87, 5.43, 3.28], [5.32, 7.54, 8.38], [1.43, 4.6, 8.74], [7.38, 4.34, 6.89], [4.83, 3.35, 5.88], [2.6, 1.87, 1.25], [10.02, 9.43, 7.14], [7.64, 3.13, 4.45], [8.68, 0.02, 4.72], [8.5, 6.76, 5.31], [10.02, 1.76, 7.36], [8.74, 0.77, 9.97], [10.64, 4.31, 6.26], [4.09, 4.98, 0.44], [5.72, 10.25, 9.66], [10.51, 8.75, 4.22], [2.74, 10.15, 10.46], [7.71, 6.46, 8.41], [5.05, 0.06, 1.53], [8.15, 7.9, 2.98], [2.0, 6.77, 0.09], [3.48, 6.82, 3.73], [1.01, 0.3, 5.13], [4.42, 0.16, 6.84], [9.23, 3.45, 9.64], [7.44, 9.14, 7.49], [6.01, 0.85, 4.39], [9.96, 6.18, 9.98], [3.47, 0.95, 3.75], [5.7, 2.88, 1.5], [2.85, 9.11, 5.51], [8.34, 2.38, 1.79], [9.19, 5.1, 3.18], [5.7, 8.92, 5.21], [0.61, 6.31, 3.99], [0.76, 4.11, 0.97]], "Zn": [[7.74, 1.33, 3.46], [5.21, 1.06, 8.47], [8.34, 5.19, 9.81], [0.06, 3.17, 8.53], [2.78, 3.81, 1.24], [6.98, 8.66, 1.53], [9.46, 7.88, 10.64], [4.31, 1.57, 5.35], [4.35, 1.83, 2.23], [8.08, 2.2, 8.62]]}}, "density": {"method": "The volume that VASP's r²SCAN+rVV10 gave after the learned potential's quench.", "known_error": "It was 4% from the measured density (root mean square) in 45 oxide glasses and dense films.", "g_per_cm3": 6.33}, "thermal_conductivity": {"method": "Calculated by the harmonic theory of Allen and Feldman, in r²SCAN+rVV10 without spin, by our plane-wave PAW DFT code. That relaxed the cell's atoms again at its volume, to 0.003 eV/Å, and found its force constants by perturbation theory, at 500 eV and Γ. They were interpolated to 4×4×4 wavevectors, with the long-ranged forces of the Born charges. A mode's diffusivity sums its couplings to the others by the heat flux, and we gave that sum's delta function a Gaussian's standard deviation of 0.99 meV, which is four spacings of the lower half of the modes. The modes have Bose–Einstein statistics, and the structure is frozen at every temperature. Anharmonicity, the long free paths of sound waves, any electrons' heat and a film's interfaces are left out.", "known_error": "It usually reads low, and it failed its check on films. For about 55 bulk oxide glasses at room temperature, it gave a median 0.8 of the measured value, and 0.65 to 1.1 for eight in ten. About a quarter of those were measured as diffusivities, which we multiplied by our own heat capacities. For 19 oxide and nitride films the median was 0.8 too, but that range was 0.5 to 1.6, and it predicted the changes between one laboratory's films no better than assuming none. In–Zn and In–Ga–Zn oxides read 0.45 to 0.75, and no oxide of Hf or Zr could be checked. Other temperatures are nearly unchecked, and the cold values can be much lower still, as Si₃N₄'s was at 100 K.", "at_300_k_w_per_m_k": 0.831, "along_x_y_and_z_at_300_k_w_per_m_k": [0.853, 0.834, 0.806], "by_temperature_w_per_m_k": {"100 K": 0.473, "150 K": 0.62, "200 K": 0.718, "250 K": 0.785, "300 K": 0.831, "400 K": 0.886, "500 K": 0.915, "600 K": 0.933}}, "dielectric_response": {"method": "Perturbation theory in r²SCAN+rVV10 by our DFT code, on a shifted 2×2×2 mesh, with the ions' part from the harmonic modes at Γ. One soft mode can dominate that part in a cell.", "known_error": "These weren't themselves checked against measurements. In 356 oxide cells both constants were a median 2% above those of a method in VASP, whose static constant erred by about 25% against measured oxides. That one was 1.6 to 1.8 times too high for five of nine films with much La or Zr, and only 0.4 to 0.6 of the four highest measured constants, those of Nb₂O₅, SrTa₂O₆, LaLuO₃ and a bismuth borate.", "electronic_dielectric_constant": 4.28, "static_dielectric_constant": 16.5, "mean_born_charges_e": {"Ga": 2.96, "In": 3.27, "O": -2.11, "Zn": 2.13}}, "notes_on_the_results": {"remarks": ["1 of the 6 melts showed Bragg peaks at first, and ended amorphous only when cooled again, faster."]}, "run_times": ["r²SCAN+rVV10 relaxation, perturbation theory with a field and Allen–Feldman sums in our DFT code (100 atoms): 570 s on 16 vCPUs (AMD EPYC)."]}